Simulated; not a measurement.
{"formula": "Y(CH3ON)2(HCO2)3", "space_group": "C2", "property": "lattice thermal conductivity", "of": {"temperature_K": 300}, "method": {"name": "the phonons' Boltzmann equation with three-phonon, four-phonon and isotope scattering, and wave-like tunnelling between branches, on forces from r²SCAN", "program": "The DFT code, phono3py 4.13 and FourPhonon 1.3, with our own scripts for the force constants", "known_error": "In our tests near 300 K, some in PBEsol, crystals that were too anharmonic for this method or had imaginary modes came out at 0.3 to 4 times the measured value."}, "notes": ["An element's sites are numbered in the order in which the structure lists them.", "Wavevectors q are in the reciprocal axes of the conventional cell.", "The remaining notes are on the crystal's structure and ground state.", "Another structure of this formula may hold other molecules, as an isomer does, and then isn't a form of the same compound.", "The gap in r²SCAN is typically 20 to 30% too narrow, by our tests."], "caution": "Some of these results are doubtful; see the notes after them.", "values": {"conductivity_W_per_m_K": null}, "structure": {"cell": {"a": 11.301, "b": 7.071, "c": 6.531, "beta": 108.93}, "sites": [["N", "4c", 0.1508, 0, 0.9696], ["H", "2a", 0, 0.6018, 0], ["H", "4c", 0.0125, 0.9773, 0.6817], ["H", "4c", 0.1246, 0.1366, 0.9737], ["H", "4c", 0.1884, 0.1495, 0.3896], ["H", "4c", 0.2189, 0.9413, 0.0968], ["Y", "2b", 0, 0.5179, 0.5], ["C", "2a", 0, 0.4473, 0], ["C", "4c", 0.089, 0.9001, 0.799], ["C", "4c", 0.2394, 0.2207, 0.5432], ["O", "4c", 0.0037, 0.3637, 0.8316], ["O", "4c", 0.1123, 0.7326, 0.7672], ["O", "4c", 0.147, 0.6871, 0.3706], ["O", "4c", 0.1767, 0.3313, 0.6202]], "relaxed_in": "r²SCAN", "starting_structure": "a measured one from the Crystallography Open Database"}, "ground_state": {"method": "r²SCAN", "program": "dft", "energy_above_hull_meV_per_atom": 121, "magnetic_order": "none"}, "notes_on_the_results": {"notes": ["The conductivity isn't settled, since the calculation gives its phonons a mean width of 83.2% of their frequencies, counting none as over 100%, which is too wide for the method, whose limit is 8%. That width may be the method's error, since the crystal has stiff bonds, with phonons up to 3558 cm⁻¹, and where such bonds swing, as in a molecular ion, this method can overstate four-phonon scattering. Without four-phonon scattering, whose calculated rates are unsure once they are so high, the mean width would be 7.2%. The fitted force constants give no imaginary phonon.", "The solution itself came to 2.22 W/(m K), as a mean over directions. That and the figures below may be far off, and count as no values. In our tests, crystals that were too anharmonic mostly came out at 0.4 to 0.9 times their measured conductivities, but CuI at 4 times. The force constants were fitted to the forces in 142 randomly displaced supercells, with Born charges found by perturbation theory with r²SCAN.", "By direction, the solution came to 1.44 W/(m K) along a, 2.67 along b and 1.84 along c, and its principal values are 0.88, 2.67 and 3.10. The lowest lies 30° from a.", "The heat capacity is 2.03 MJ/(m³ K). In displacements as large as classical thermal motion's, the cubic forces are 15% of the harmonic ones. The strongest bonds set that figure, which says little of a loosely held atom. Over all the modes, most of which carry little heat, the phonons' widths are on average 83.2% of their frequencies, and would be 7.2% without four-phonon scattering. Four-phonon collisions make 82% of the scattering of those that carry the heat.", "Half of the heat is carried by phonons below 36 cm⁻¹, and nine tenths below 108, in a spectrum that reaches 3558 and whose widest gap runs from 1750 to 2971. Half is carried by free paths of over 1.1 nm, in modes that hold 0.31% of the heat capacity. Half is carried by phonons that are faster than 2.5 km/s, and half by those that live longer than 0.36 ps. These medians follow whichever modes still carry the heat, so more scattering can raise them. Those figures are of the mean over directions. In the worst one, half of the heat is carried by modes that hold 0.13% of the heat capacity, and the carriers' velocities have a median component that way of 2.1 km/s, and their lifetimes a median of 0.46 ps. In the best, those are 0.10%, 2.0 km/s and 0.52 ps.", "By frequency, in steps of 50 cm⁻¹ from zero, the shares of the heat are 67, 23, 1, 0, 1 and 4%, with 4% above 300. By branch, counted from the lowest at each wavevector, the first 6 carry 34, 33, 22, 1, 0 and 0%, and the other 69 together 10%.", "These are the 8 modes with the largest shares of the heat on this mesh of 210 wavevectors, each with its number of equivalent wavevectors, its frequency, speed and lifetime, and their joint share: branch 2 at q = (1/3, 0, 0), ×2, 31 cm⁻¹, 2.8 km/s, 1.6 ps, 9.1%; branch 1 at q = (0, 0, 1/7), ×2, 16 cm⁻¹, 2.5 km/s, 2.7 ps, 9.1%; branch 3 at q = (1/3, 0, 0), ×2, 57 cm⁻¹, 4.5 km/s, 0.59 ps, 8.6%; branch 2 at q = (1/3, 0, −1/7), ×2, 32 cm⁻¹, 2.9 km/s, 0.76 ps, 4.5%; branch 1 at q = (1/3, 0, −1/7), ×2, 28 cm⁻¹, 2.4 km/s, 0.94 ps, 4.0%; branch 3 at q = (0, 0, 1/7), ×2, 42 cm⁻¹, 5.0 km/s, 0.28 ps, 3.8%; branch 2 at q = (0, 1/5, 0), ×2, 30 cm⁻¹, 3.1 km/s, 0.48 ps, 3.4%; branch 1 at q = (0, 1/5, 1/7), ×4, 31 cm⁻¹, 2.4 km/s, 0.49 ps, 3.2%. The modes nearest Γ also stand for the longer waves that the mesh misses, so their shares, and those of the lowest frequencies, depend on the mesh. The four-phonon rates are sampled at random, so the lifetime and share of a mode that is scattered mostly that way can be far off.", "It would be 17% higher without four-phonon scattering, the same with one isotope of each element, and the same by relaxation times. Tunnelling between modes gives 98% of it, or 2.2 W/(m K), which is left out of the shares of the heat above. In grains of 100 nm, whose walls scatter every phonon, it is 2.22 W/(m K), or 100% as much. That includes 2.2 W/(m K) of tunnelling, which was calculated again with the walls' scattering added to the modes' widths. Of the heat in those grains, tunnelling aside, half is carried below 36 cm⁻¹ and nine tenths below 121, and the lowest three branches carry 88%. With tunnelling, the conductivity within such a grain is 1.44 W/(m K) along a, 2.67 along b and 1.84 along c. Tunnelling isn't calculated again for the mean values without four-phonon scattering and with one isotope of each element, but is held at 2.2 W/(m K).", "By the fitted force constants, the lowest optical mode at Γ is 77 cm⁻¹, moving the atoms mostly along a, with 49% of its kinetic energy on N, 16% on C (13% on C2), 15% on O and 11% on H; and the lowest mode of the waves that double the cell, at q = (0, 0, 1/2), is 44 cm⁻¹, with 40% of its kinetic energy on O (18% on O3 and 15% on O4), 22% on C (14% on C3), 16% on N and 16% on Y. A mode can be low because its atoms are heavy, so these shares needn't show which atom is held most loosely.", "At 300 K its phonons are strongly damped. Heat then also shifts their frequencies, which is left out, and can change the value by a third or more. The widths and the four-phonon share may be too high, and the conductivity too low, since the crystal has stiff bonds, with phonons up to 3558 cm⁻¹, and where such bonds swing, as in a molecular ion, this method can overstate four-phonon scattering. Hydrogen's zero-point motion is large, and its effect on the force constants is left out. In our test, r²SCAN gave LiH 1.5 times its measured conductivity, and NaH 3 times a pressed pellet's.", "A separate calculation of its harmonic spectrum, by frozen waves, found no imaginary mode at its own wavevectors.", "The remaining notes are on the crystal's structure and ground state.", "Another structure of this formula, a measured one (COD 1562659) in space group C222_1, lies 6 meV per atom below the crystal."]}, "run_times": {"this_property": ["Drawing of randomly displaced supercells: 5 s on 4 vCPUs (Intel Xeon).", "r²SCAN single point, 116 runs: from 4 s (100 atoms, 4 k-points) to 22 s (125 atoms, 4 k-points) on 16 vCPUs, summing to 17 min.", "r²SCAN single point, 30 runs: from 12 s (100 atoms, 2 k-points) to 22 s (75 atoms, 4 k-points) on 4 vCPUs, summing to 9.5 min.", "r²SCAN DFPT permittivity and Born charges with their ground state (25 atoms, 48 k-points, further k-points of its own for the field's response): 20 s on 16 vCPUs (Intel Xeon).", "phono3py and FourPhonon, phonon Boltzmann transport with three-phonon scattering and randomly sampled four-phonon processes, after a fit of force constants to given forces (25 atoms, 210 three-phonon q-points): 22 min on 16 vCPUs (AMD EPYC).", "Together these used 11 vCPU-hours."]}}